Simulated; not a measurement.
{"title": "H₂O replacing F on (*Ge)₃GeF, with a second H₂O as the proton's relay, on Ge(111), with one F on each top Ge atom", "sort": "exchange of an end group", "process": "chemical etching, by neutral molecules or atoms in a vacuum, with no ions, light or solvent", "equation": "(*Ge)₃GeF + H₂O(g) + H₂O(g) → (*Ge)₃Ge(OH) + HF(g) + H₂O(g)", "notation": "A star marks an atom that is bound to the rest of the solid, a dot a dangling bond, and (g) one molecule or atom in the gas.", "surface": "Ge(111), with one F on each top Ge atom. It was made from the H-ended face, with F in place of each H.", "molecules": ["H₂O, water"], "series": [{"series": "A molecule breaks one of a surface atom's bonds (the etchant: H₂O; the surface: Ge(111), with one F on each top Ge atom; the site: 1; the bond: to F; the atom's end groups: F; the atom's bonds to the solid: 3)", "what_changes": "the proton's relay", "here": "H₂O"}, {"series": "A molecule breaks one of a surface atom's bonds (the etchant: H₂O; the proton's relay: H₂O; the atom's end groups: F; the atom's bonds to the solid: 3; the kind of bond: an end group's)", "what_changes": "the surface and its site", "here": "Ge(111), with one F on each top Ge atom; site 1; (*Ge)₃GeF; bond to F"}, {"series": "A molecule breaks one of a surface atom's bonds (the etchant: H₂O; the proton's relay: H₂O; the surface: Ge(111), with one X on each top Ge atom; the site: 1; the bond: to X; the atom's end groups: X; the atom's bonds to the solid: 3)", "what_changes": "the halogen X", "here": "F"}], "method": {"slab": "The slab was cut from the bulk crystal, with 3 bilayers and an H-capped back. The lowest bilayer and its H are held. For this record DFT relaxed all but the 27 held atoms of the slab's 72 (Ge₅₄H₉F₉), in a periodic cell of 12.00 by 12.00 Å at 120° (1.25 nm²) that is 27.5 Å high.", "dft": "Plane-wave PAW DFT, with a cutoff of 570 eV (around which the plane waves fade out), a 2×2 mesh of k-points shifted from Γ by 0.5 and 0.5 of a step, Gaussian smearing of 0.01 eV and a dipole correction. Each gas is one molecule in a box, at the same cutoff. Structures were converged on r²SCAN+rVV10's own forces, to 0.03 eV/Å unless a doubt says otherwise, by our optimiser, in which a learned potential only chooses the next point. Each energy is then a single point with a search for lower electronic states, magnetic ones included. The values in HSE06-D3(BJ), rev-vdW-DF2, RPBE and ωB97M-V are such single points on r²SCAN+rVV10's structures, and not those methods' own minima or saddles. RPBE has no dispersion term, so can put a state that dispersion binds, as it does a large adsorbed molecule, far too high.", "search": "Paths were searched with the potential PET-MAD (PET-MAD-S 1.6, learned from r²SCAN without spin), with D3(BJ) added. From 1 choice of reacting atoms it relaxed 179 poses with the bonds half made, tried to climb from 26 of them to saddles, and drove the bonds from 16 other starts, and found 40 paths, repeats included. 4 of the lowest paths were then tried in DFT. The record gives one that runs downhill from the gas if there is one, and otherwise the lowest, preferring those without side reactions. Each saddle has a negative curvature in DFT, and was followed down on both sides. A lower path, or another reaction altogether, may exist. Any barrier between the gas and the path's start wasn't searched for in DFT. Beside those counts, a second search from 40 new starts, with another learned potential, offered DFT one further path. The lowest product was also sought by a second search, from new starts.", "clusters": "A value “on a cluster” is the slab's in ωB97M-V, plus the named method's less ωB97M-V's on H13FGe4O2, which is cut from each structure around the reacting atoms, with H on its 9 cut bonds. A gas is its own cluster. Those runs are the DFT code's, all-electron and scalar-relativistic, with the functionals in x2c-TZVPPall with added diffuse functions, and with no counterpoise correction. CCSD(T) is on restricted Hartree–Fock orbitals, with a frozen core and frozen natural orbitals, in x2c-TZVPPall, and MP2 adds the step to x2c-QZVPPall with diffuse functions, without extrapolating. Whatever the cluster leaves out, such as most of a molecule's binding by dispersion, stays the hybrid's. As a test of the cut, the change from r²SCAN+rVV10 to ωB97M-V in the barrier differs by 0.03 eV between cluster and slab, or 16% of that value.", "zero_point_terms": "They are harmonic, from the vibrations of 11 atoms at and around the reacting bonds, with all the others held.", "warnings": "The optimiser's points go through the program's interface for dynamics, which can warn of a trajectory's energy whenever the search jumps to an unrelated structure. A real change of electronic state at a given structure shows against its single point, and is then listed as a doubt."}, "known_errors": ["Where 17 saddles from the same search were set against experiments, mostly for small molecules on silicon and metals, r²SCAN+rVV10's energy from the gas was off by 0.38 eV on average (70% of their mean size), and too low in 16. Against seven measured activation energies of eliminations from silanes, halodisilanes and germanes in the gas, r²SCAN+rVV10 with zero-point terms was off by 0.18 eV on average (8%), and missed our mark on the changes between like reactions (0.28 eV off, or about 100% of their mean size). On those molecules ωB97M-V (7%) and CCSD(T) (5%) met our marks. The highest step of one atom's removal didn't predict the measured activation energies of eight whole etches of Si and SiO₂, and missed our mark. Three of those, all by halogens or their atoms, had a stage for which no path to a stable product was found, and the other five were off by 0.8 eV on average (about 80%).", "In a random 44 steps with a whole barrier, a harder search from another seed moved that by a mean 0.04 eV (3%), and lowered no highest saddle by over 0.05 eV, but in two it found only a barrier 0.3 or 0.5 eV (5 or 48%) higher. Of eight with a partial or stray path, it lowered one by 1.05 eV (75% of those barriers' mean). Of 11 with no barrier, it gave a saddle in one. ", "Energies are electronic ones, extrapolated to no smearing, with no zero-point, thermal or entropy terms and no spin–orbit coupling. They hold for this slab and coverage, and the slab's size wasn't varied for this case."], "reacting_bonds": {"mechanism_searched": "The reacting Ge atom gains OH, and the F atom from which it parts gains H. The proton goes by way of a second H₂O, which takes it and gives up one of its own.", "site_and_mechanism": "by a relay", "bonds_to_form": ["Ge46–O73", "O76–H74", "F64–H77"], "bonds_to_break": ["O73–H74", "O76–H77", "Ge46–F64"]}, "outcome": "One saddle was found on the path. The step's largest rise is from the path's start to the products apart.", "values": [{"quantity": "barrier", "definition": "The energy of the saddle less that of the path's start.", "eV": {"r²SCAN+rVV10": 0.19, "CCSD(T) on a cluster": 0.15, "HSE06-D3(BJ)": 0.2, "rev-vdW-DF2": 0.16, "RPBE": 0.21, "ωB97M-V": 0.16}, "agreement": "The slab's 4 methods with dispersion span 0.04 eV, or 21% of r²SCAN+rVV10's value.", "zero_point_term_to_add_eV": {"r²SCAN+rVV10": -0.04}}, {"quantity": "saddle's energy from the gas", "definition": "The energy of the saddle less that of the reactants apart. It's negative where the saddle lies below the gas's level.", "eV": {"r²SCAN+rVV10": -1.1, "CCSD(T) on a cluster": -0.79, "HSE06-D3(BJ)": -0.83, "rev-vdW-DF2": -0.99, "RPBE": 0.02, "ωB97M-V": -0.9}, "agreement": "The slab's 4 methods with dispersion agree on the sign, and span 0.27 eV, or 25% of r²SCAN+rVV10's value.", "zero_point_term_to_add_eV": {"r²SCAN+rVV10": 0.17}}, {"quantity": "reverse barrier", "definition": "The energy of the saddle less that of the path's end.", "eV": {"r²SCAN+rVV10": 0.08, "CCSD(T) on a cluster": 0.23, "HSE06-D3(BJ)": 0.14, "rev-vdW-DF2": 0.05, "RPBE": 0.17, "ωB97M-V": 0.17}, "agreement": "The slab's 4 methods with dispersion span 0.12 eV.", "zero_point_term_to_add_eV": {"r²SCAN+rVV10": 0.01}}, {"quantity": "largest rise", "definition": "Each method's own largest rise from one state to a later one, between the reactants and the products, among the states that it calculated. In r²SCAN+rVV10 it's from the path's start to the products apart.", "eV": {"r²SCAN+rVV10": 1.43, "CCSD(T) on a cluster": 1.09, "HSE06-D3(BJ)": 1.13, "rev-vdW-DF2": 1.27, "RPBE": 0.39, "ωB97M-V": 1.19}, "agreement": "The slab's 4 methods with dispersion span 0.30 eV, or 21% of r²SCAN+rVV10's value.", "zero_point_term_to_add_eV": {"r²SCAN+rVV10": -0.22}}, {"quantity": "adsorption energy", "definition": "The energy of the path's start less that of the reactants apart. It's negative where the gas binds, before it reacts. Only places near the reacting sites were searched.", "eV": {"r²SCAN+rVV10": -1.29, "CCSD(T) on a cluster": -0.94, "HSE06-D3(BJ)": -1.04, "rev-vdW-DF2": -1.15, "RPBE": -0.19, "ωB97M-V": -1.06}, "agreement": "The slab's 4 methods with dispersion agree on the sign, and span 0.25 eV, or 19% of r²SCAN+rVV10's value. RPBE, without dispersion, has the same sign as r²SCAN+rVV10.", "zero_point_term_to_add_eV": {"r²SCAN+rVV10": 0.2}}, {"quantity": "reaction energy", "definition": "The energy of the products apart less that of the reactants apart. It's negative where the step releases energy. The surface after was relaxed from this path's end, and may not be in its lowest form.", "eV": {"r²SCAN+rVV10": 0.14, "CCSD(T) on a cluster": 0.06, "HSE06-D3(BJ)": 0.09, "rev-vdW-DF2": 0.12, "RPBE": 0.19, "ωB97M-V": 0.12}, "agreement": "The slab's 4 methods with dispersion agree on the sign, and span 0.05 eV, or 36% of r²SCAN+rVV10's value. RPBE, without dispersion, has the same sign as r²SCAN+rVV10.", "zero_point_term_to_add_eV": {"r²SCAN+rVV10": -0.02}}, {"quantity": "reaction energy before anything leaves", "definition": "The energy of the path's end less that of the reactants apart.", "eV": {"r²SCAN+rVV10": -1.18, "CCSD(T) on a cluster": -1.02, "HSE06-D3(BJ)": -0.98, "rev-vdW-DF2": -1.03, "RPBE": -0.16, "ωB97M-V": -1.07}, "agreement": "The slab's 4 methods with dispersion agree on the sign, and span 0.20 eV, or 17% of r²SCAN+rVV10's value. RPBE, without dispersion, has the same sign as r²SCAN+rVV10.", "zero_point_term_to_add_eV": {"r²SCAN+rVV10": 0.16}}, {"quantity": "desorption energy of what leaves", "definition": "The energy of the products apart less that of the path's end. It includes the surface's relaxation afterwards, and no barrier to it was searched for.", "eV": {"r²SCAN+rVV10": 1.32, "CCSD(T) on a cluster": 1.09, "HSE06-D3(BJ)": 1.07, "rev-vdW-DF2": 1.15, "RPBE": 0.35, "ωB97M-V": 1.19}, "agreement": "The slab's 4 methods with dispersion agree on the sign, and span 0.25 eV, or 19% of r²SCAN+rVV10's value. RPBE, without dispersion, has the same sign as r²SCAN+rVV10.", "zero_point_term_to_add_eV": {"r²SCAN+rVV10": -0.18}}], "rate_constants": {"about": "log₁₀ of rates in s⁻¹ over one saddle at one site, by harmonic transition-state theory. Each takes its method's energies, and r²SCAN+rVV10's quantum vibrations of the atoms that the zero-point terms cover, with those under 50 cm⁻¹ raised to that. The spread is that of the methods with dispersion. It isn't the whole error, since tunnelling, other paths, anharmonic motion and the other atoms' entropy are left out. None is given where a barrier is too low for the theory, or from a molecule that the method binds by under 3kT. They haven't been checked against measurements, and aren't rates of growth or etching.", "tables": [{"of": "From the path's start over the saddle. The molecule can desorb instead, so this doesn't rank gases by how readily they react. The products lie above this saddle, so the whole step can be far slower.", "rates": [{"celsius": 25, "log10_per_second": {"r²SCAN+rVV10": 10.0, "CCSD(T) on a cluster": 10.6, "HSE06-D3(BJ)": 9.8, "rev-vdW-DF2": 10.5, "RPBE": null, "ωB97M-V": 10.5}, "spread_in_decades": 0.8}, {"celsius": 250, "log10_per_second": {"r²SCAN+rVV10": 11.2, "CCSD(T) on a cluster": 11.6, "HSE06-D3(BJ)": 11.1, "rev-vdW-DF2": 11.4, "RPBE": null, "ωB97M-V": 11.5}, "spread_in_decades": 0.5}, {"celsius": 600, "log10_per_second": {"r²SCAN+rVV10": 11.8, "CCSD(T) on a cluster": 12.0, "HSE06-D3(BJ)": 11.7, "rev-vdW-DF2": 12.0, "RPBE": null, "ωB97M-V": 12.0}, "spread_in_decades": 0.3}]}, {"of": "Backwards from the path's end over the saddle. The molecule can desorb instead, so this doesn't rank gases by how readily they react.", "rates": [{"celsius": 25, "log10_per_second": {"r²SCAN+rVV10": 10.4, "CCSD(T) on a cluster": 7.8, "HSE06-D3(BJ)": 9.4, "rev-vdW-DF2": 10.9, "RPBE": 8.8, "ωB97M-V": 9.0}, "spread_in_decades": 3.1}, {"celsius": 250, "log10_per_second": {"r²SCAN+rVV10": 11.0, "CCSD(T) on a cluster": 9.5, "HSE06-D3(BJ)": 10.4, "rev-vdW-DF2": 11.3, "RPBE": 10.1, "ωB97M-V": 10.2}, "spread_in_decades": 1.8}, {"celsius": 600, "log10_per_second": {"r²SCAN+rVV10": 11.2, "CCSD(T) on a cluster": 10.4, "HSE06-D3(BJ)": 10.9, "rev-vdW-DF2": 11.4, "RPBE": null, "ωB97M-V": 10.8}, "spread_in_decades": 1.0}]}]}, "notes": ["A separate search over sites and conformers found no product of this equation alone that lies more than 0.05 eV below this path's."], "states": {"about": "All of these are r²SCAN+rVV10's, unless a key names another method. An atom's number is its place in the cell, and a bonded neighbour is any atom within about 1.3 times the sum of the covalent radii, which at a saddle can be a mere contact. Energies count from the surface before the step, with any arriving gas far away. An imaginary wavenumber is from DFT's curvature along a direction that the optimiser's model gave, so its size is a lower limit. Stiff vibrations are the harmonic ones above 1300 cm⁻¹, of the atoms around the reacting bonds alone. Bader's charges are left out where their basins were doubtful, and on a slab with covalent bonds between like atoms, where their signs can mislead. Löwdin's are on another scale, and are too positive by the electrons that their orbitals miss, as their mean shows. A slab's gap and edges are those of the whole thin slab at its k-points, surface states and underside included, so they aren't the material's own. Those points omit Γ, so they can overstate even the slab's gap, and serve only to compare states. Where a molecule has no bound empty level, its LUMO is a state of its box. The dipole is the whole cell's, and is positive where its positive end is on top.", "in_order": [{"state": "the surface before the step", "is": "a minimum", "lengths_Å": {"Ge46–F64": 1.73}, "bonded_neighbours_Å": {"Ge46": "F64 1.73, Ge40 2.43, Ge39 2.43, Ge37 2.43", "F64": "Ge46 1.73"}, "loewdin_charges_e": {"Ge46": 0.65, "F64": -0.45, "mean of all atoms": 0.03}, "gap_eV": {"r²SCAN+rVV10": 1.37, "HSE06-D3(BJ)": 1.73}, "band_edges_from_the_vacuum_eV": {"r²SCAN+rVV10": {"highest_filled": -7.38, "lowest_empty": -6.01}, "HSE06-D3(BJ)": {"highest_filled": -7.7, "lowest_empty": -5.97}}, "dipole_e_Å": -1.93}, {"state": "the first arriving gas", "is": "a molecule of H₂O", "lengths_Å": {"O73–H74": 0.96}, "stiff_vibrations_per_cm": [1643, 3811, 3912], "bonded_neighbours_Å": {"O73": "H74 0.96, H75 0.96", "H74": "O73 0.96"}, "loewdin_charges_e": {"O73": -0.73, "H74": 0.43, "mean of all atoms": 0.04}, "homo_lumo_gap_eV": {"r²SCAN+rVV10": 7.22, "HSE06-D3(BJ)": 7.97}}, {"state": "the second arriving gas", "is": "a molecule of H₂O", "lengths_Å": {"O76–H77": 0.96}, "stiff_vibrations_per_cm": [1643, 3811, 3912], "bonded_neighbours_Å": {"O76": "H77 0.96, H78 0.96", "H77": "O76 0.96"}, "loewdin_charges_e": {"O76": -0.73, "H77": 0.43, "mean of all atoms": 0.04}, "homo_lumo_gap_eV": {"r²SCAN+rVV10": 7.22, "HSE06-D3(BJ)": 7.97}}, {"state": "the path's start", "is": "a minimum", "energy_eV": -1.29, "lengths_Å": {"Ge46–O73": 1.94, "O76–H74": 1.39, "F64–H77": 2.28, "O73–H74": 1.08, "O76–H77": 0.97, "Ge46–F64": 1.84}, "stiff_vibrations_per_cm": [1639, 1684, 1915, 3514, 3684, 3746], "bonded_neighbours_Å": {"Ge46": "F64 1.84, O73 1.94, Ge40 2.42, Ge37 2.47, Ge39 2.54", "F64": "Ge46 1.84", "O73": "H75 0.98, H74 1.08, Ge46 1.94", "H74": "O73 1.08", "O76": "H78 0.97, H77 0.97", "H77": "O76 0.97"}, "loewdin_charges_e": {"Ge46": 0.76, "F64": -0.52, "O73": -0.6, "H74": 0.4, "O76": -0.62, "H77": 0.44, "mean of all atoms": 0.03}, "gap_eV": {"r²SCAN+rVV10": 1.31, "HSE06-D3(BJ)": 1.68}, "dipole_e_Å": -1.41}, {"state": "the saddle", "is": "a saddle", "energy_eV": -1.1, "lengths_Å": {"Ge46–O73": 1.83, "O76–H74": 1.02, "F64–H77": 1.32, "O73–H74": 1.59, "O76–H77": 1.08, "Ge46–F64": 2.17}, "angles_deg": {"H74–O73–Ge46": 117, "F64–Ge46–O73": 79, "O73–H74–O76": 148, "H77–O76–H74": 95, "O76–H77–F64": 158, "Ge46–F64–H77": 111}, "imaginary_wavenumber_per_cm": 117, "stiff_vibrations_per_cm": [1368, 1560, 1667, 2026, 2946, 3684, 3720], "bonded_neighbours_Å": {"Ge46": "O73 1.83, F64 2.17, Ge40 2.43, Ge37 2.46, Ge39 2.49", "F64": "Ge46 2.17", "O73": "H75 0.97, Ge46 1.83", "H74": "O76 1.02", "O76": "H78 0.97, H74 1.02, H77 1.08", "H77": "O76 1.08"}, "loewdin_charges_e": {"Ge46": 0.67, "F64": -0.53, "O73": -0.69, "H74": 0.42, "O76": -0.53, "H77": 0.43, "mean of all atoms": 0.03}, "gap_eV": {"r²SCAN+rVV10": 1.34, "HSE06-D3(BJ)": 1.71}, "dipole_e_Å": -1.3}, {"state": "the path's end", "is": "a minimum", "energy_eV": -1.18, "lengths_Å": {"Ge46–O73": 1.8, "O76–H74": 0.98, "F64–H77": 1.06, "O73–H74": 1.89, "O76–H77": 1.31, "Ge46–F64": 2.79}, "stiff_vibrations_per_cm": [1409, 1589, 1849, 3592, 3738, 3798], "bonded_neighbours_Å": {"Ge46": "O73 1.80, Ge39 2.42, Ge40 2.44, Ge37 2.44", "F64": "H77 1.06", "O73": "H75 0.97, Ge46 1.80", "H74": "O76 0.98", "O76": "H78 0.97, H74 0.98", "H77": "F64 1.06"}, "loewdin_charges_e": {"Ge46": 0.57, "F64": -0.5, "O73": -0.7, "H74": 0.43, "O76": -0.6, "H77": 0.44, "mean of all atoms": 0.03}, "gap_eV": {"r²SCAN+rVV10": 1.38, "HSE06-D3(BJ)": 1.74}, "dipole_e_Å": -1.4}, {"state": "the surface after the step", "is": "a minimum", "lengths_Å": {"Ge46–O73": 1.77}, "stiff_vibrations_per_cm": [3782], "bonded_neighbours_Å": {"Ge46": "O73 1.77, Ge40 2.42, Ge39 2.43, Ge37 2.44", "O73": "H75 0.97, Ge46 1.77"}, "loewdin_charges_e": {"Ge46": 0.57, "O73": -0.68, "mean of all atoms": 0.03}, "gap_eV": {"r²SCAN+rVV10": 1.37, "HSE06-D3(BJ)": 1.73}, "band_edges_from_the_vacuum_eV": {"r²SCAN+rVV10": {"highest_filled": -7.06, "lowest_empty": -5.69}, "HSE06-D3(BJ)": {"highest_filled": -7.38, "lowest_empty": -5.65}}, "dipole_e_Å": -1.71}, {"state": "the first leaving gas", "is": "a molecule of HF", "lengths_Å": {"F64–H77": 0.92}, "stiff_vibrations_per_cm": [4093], "bonded_neighbours_Å": {"F64": "H77 0.92", "H77": "F64 0.92"}, "loewdin_charges_e": {"F64": -0.46, "H77": 0.53, "mean of all atoms": 0.04}, "homo_lumo_gap_eV": {"r²SCAN+rVV10": 9.74, "HSE06-D3(BJ)": 10.74}}, {"state": "the second leaving gas", "is": "a molecule of H₂O", "lengths_Å": {"O76–H74": 0.96}, "stiff_vibrations_per_cm": [1642, 3812, 3913], "bonded_neighbours_Å": {"H74": "O76 0.96", "O76": "H74 0.96, H78 0.96"}, "loewdin_charges_e": {"H74": 0.43, "O76": -0.73, "mean of all atoms": 0.04}, "homo_lumo_gap_eV": {"r²SCAN+rVV10": 7.22, "HSE06-D3(BJ)": 7.97}}]}, "structures": {"about": "Positions in Å of the reacting groups and the atoms that hold them, with the vacuum along +z. The minima and saddles are r²SCAN+rVV10's. The slab is periodic in its plane, so two bonded atoms may be printed a cell apart.", "the path's start": "Ge37 2.03 8.03 14.09; Ge39 3.98 4.76 14.03; Ge40 6.04 8.05 14.01; Ge46 4.09 7.08 15.07; F64 3.95 8.52 16.21; O73 4.57 6.23 16.75; H74 5.13 6.91 17.38; H75 4.97 5.34 16.76; O76 5.87 7.85 18.09; H77 5.62 8.72 17.75; H78 6.80 7.74 17.85", "the saddle": "Ge37 2.02 8.04 14.16; Ge39 3.99 4.73 13.95; Ge40 6.00 8.07 13.99; Ge46 4.07 6.99 15.01; F64 4.05 8.82 16.17; O73 4.38 6.33 16.68; H74 5.18 7.27 17.69; H75 4.56 5.38 16.71; O76 5.39 8.21 18.01; H77 4.79 8.70 17.25; H78 6.32 8.39 17.81", "the path's end": "Ge37 2.03 8.06 14.14; Ge39 4.01 4.61 13.92; Ge40 5.97 8.05 14.08; Ge46 4.01 6.84 14.87; F64 4.09 9.25 16.28; O73 4.09 6.47 16.63; H74 5.13 7.43 17.88; H75 3.74 5.59 16.83; O76 5.28 8.37 18.12; H77 4.61 8.94 17.15; H78 6.22 8.54 18.01"}, "run_times": ["r²SCAN+rVV10 relaxation, with the learned potential PET-MAD choosing the steps, 12 runs (72 to 78 atoms): 61 to 356 s each on 16 vCPUs (AMD EPYC, Intel Xeon).", "r²SCAN+rVV10 single point, with a search for lower electronic states, 15 runs (72 to 78 atoms): 124 to 733 s each on 16 vCPUs (AMD EPYC, Intel Xeon).", "search for the step's paths with the learned potential PET-MAD and D3(BJ) (78 atoms): 2,482 s on 16 vCPUs (AMD EPYC).", "starts for a second search with the learned potential PET-MAD and D3(BJ) (78 atoms): 290 s on 8 vCPUs (AMD EPYC).", "searches for saddles and their ends with a learned potential, and not DFT (78 atoms): 108 s on one shared H100.", "single points on a second search's paths with the learned potential PET-MAD and D3(BJ) (78 atoms): 69 s on 4 vCPUs (AMD EPYC).", "r²SCAN+rVV10 relaxation of a molecule in the DFT code, with the learned potential PET-MAD choosing the steps, 3 runs (2 to 3 atoms): 12 to 16 s each on 8 vCPUs (AMD EPYC).", "r²SCAN+rVV10 single point of a molecule in the DFT code, with a search for lower electronic states, 3 runs (2 to 3 atoms): 12 to 18 s each on 8 vCPUs (AMD EPYC).", "r²SCAN+rVV10 search for saddles and their ends in the DFT code, with the learned potential PET-MAD choosing the steps (78 atoms): 2,388 s on 16 vCPUs (Intel Xeon).", "search for the lowest product with the learned potential PET-MAD and D3(BJ), 2 runs (75 to 78 atoms): 113 to 145 s each on 16 vCPUs (AMD EPYC).", "first guesses at the step's saddles with the learned potential PET-MAD and D3(BJ) (75 atoms): 299 s on 16 vCPUs (AMD EPYC).", "relaxations with a learned potential, and not DFT (73 atoms): 25 s on one shared H100.", "checks of the proposed structures with the learned potential PET-MAD and D3(BJ) (75 atoms): 16 s on 8 vCPUs (Intel Xeon).", "rev-vdW-DF2 single point of a molecule in the DFT code, with a search for lower electronic states, 3 runs (2 to 3 atoms): 13 to 16 s each on 8 vCPUs (AMD EPYC).", "RPBE single point of a molecule in the DFT code, with a search for lower electronic states, 3 runs (2 to 3 atoms): 6 to 10 s each on 8 vCPUs (AMD EPYC).", "HSE06-D3(BJ) single point of a molecule in the DFT code, with a search for lower electronic states, 3 runs (2 to 3 atoms): 12 to 15 s each on 8 vCPUs (AMD EPYC).", "ωB97M-V single point of a molecule in the DFT code, with a search for lower electronic states, 3 runs (2 to 3 atoms): 32 to 49 s each on 8 vCPUs (AMD EPYC, Intel Xeon).", "rev-vdW-DF2 single point, with a search for lower electronic states (72 atoms): 89 s on 16 vCPUs (AMD EPYC).", "RPBE single point, with a search for lower electronic states (72 atoms): 75 s on 16 vCPUs (AMD EPYC).", "HSE06-D3(BJ) single point, with a search for lower electronic states (72 atoms): 1,541 s on 16 vCPUs (Intel Xeon).", "ωB97M-V single point, with a search for lower electronic states (72 atoms): 3,072 s on 16 vCPUs (AMD EPYC).", "rev-vdW-DF2 single points on 4 structures in the DFT code, with a search for lower electronic states (78 atoms): 1,117 s on 16 vCPUs (Intel Xeon).", "RPBE single points on 4 structures in the DFT code, with a search for lower electronic states (78 atoms): 386 s on 16 vCPUs (AMD EPYC).", "HSE06-D3(BJ) single points on 4 structures in the DFT code, with a search for lower electronic states (78 atoms): 4,545 s on 16 vCPUs (Intel Xeon).", "ωB97M-V single points on 4 structures in the DFT code, with a search for lower electronic states (78 atoms): 10,960 s on 16 vCPUs (AMD EPYC).", "r²SCAN+rVV10 force constants by finite differences in the DFT code, 5 runs (72 to 78 atoms): 484 to 3,633 s each on 16 vCPUs (AMD EPYC, Intel Xeon).", "r²SCAN+rVV10 force constants by finite differences in the DFT code, 3 runs (2 to 3 atoms): 34 to 53 s each on 8 vCPUs (AMD EPYC).", "single points of a molecule or a capped cluster in HSE06-D3(BJ), ωB97M-V, r²SCAN+rVV10, in a triple-zeta basis, in the DFT code, 8 runs (2 to 20 atoms): 3 to 25 s each on 8 vCPUs (AMD EPYC).", "CCSD(T) of a molecule or a capped cluster in a triple-zeta basis, with MP2 in a quadruple-zeta one, in the DFT code, 2 runs (14 to 15 atoms): 39 to 59 s each on 16 vCPUs (AMD EPYC).", "CCSD(T) of a molecule or a capped cluster in a triple-zeta basis, with MP2 in a quadruple-zeta one, in the DFT code, 3 runs (2 to 3 atoms): 4 to 5 s each on 8 vCPUs (AMD EPYC).", "CCSD(T) of a molecule or a capped cluster in a triple-zeta basis, with MP2 in a quadruple-zeta one, in the DFT code, 3 runs (20 atoms): 62 to 117 s each on 32 vCPUs (AMD EPYC, Intel Xeon)."]}